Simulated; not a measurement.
{"formula": "RhVO4", "space_group": "Pnc2", "property": "band gap under pressure", "method": {"name": "r²SCAN, from cells of slightly less and more volume with the shape and atoms relaxed, at 0 K", "program": "dft", "known_error": "In our tests of r²SCAN on nine mostly stiff crystals without moments, the gap's dE/d ln V was on average 1.0 eV from the measured one and its dE/dP 7 meV per GPa, though a soft crystal's error per GPa can be many times that."}, "caution": "The crystal's structure or ground state is in some doubt; see the notes after the results.", "structure": {"cell": {"a": 4.894, "b": 4.381, "c": 5.618}, "sites": [["Rh", "2a", 0, 0, 0], ["V", "2b", 0.5, 0, 0.3339], ["O", "4c", 0.1913, 0.2243, 0.2587], ["O", "4c", 0.3425, 0.7425, 0.5223]], "relaxed_in": "r²SCAN", "starting_structure": "a calculated one from the Alexandria database"}, "values": {"gap_slope_with_pressure_meV_per_GPa": -15.5, "gap_slope_with_log_volume_eV": 3.26, "least_direct_gap_slope_with_log_volume_eV": 1.68, "hydrostatic_bulk_modulus_GPa": 211}, "ground_state": {"method": "r²SCAN", "program": "dft", "energy_above_hull_meV_per_atom": 12, "band_gap_eV": 0.24, "magnetic_order": "none"}, "notes_on_the_results": {"notes": ["With 1% less and more volume (steps of 0.01 in ln V), and the shape and atoms relaxed, the pressure changes by +2.17 and −2.05 GPa, which is a bulk modulus of 211 GPa. Each 1% of volume changes a by 0.12%, b by 0.43% and c by 0.44%.", "The r²SCAN gap changes by −33 meV when squeezed and by +32 meV when stretched, so dE/d ln V is 3.26 eV and dE/dP is −15.5 meV per GPa.", "The least direct gap changes by −17 meV when squeezed and by +17 meV when stretched, so its dE/d ln V is 1.68 eV and its dE/dP is −8.0 meV per GPa.", "The remaining notes are on the crystal's structure and ground state.", "The crystal lies 12 meV per atom above another structure of this formula, one from our own calculations in space group Cmcm.", "In r²SCAN, a gap as narrow as this crystal's is often half the real one, or less."]}, "run_times": {"this_property": ["r²SCAN relaxation in a fixed cell, 6 runs (12 atoms, 336 k-points): from 6 s (2 steps) to 22 s (5 steps) on 16 vCPUs, summing to 67 s.", "r²SCAN single point with band energies, 3 runs (12 atoms, 200 k-points): from 12 s (bands at 186 k-points) to 15 s (bands at 192 k-points) on 16 vCPUs, summing to 41 s.", "Together these used 29 vCPU-minutes."]}}